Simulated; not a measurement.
{"formula": "PdGa", "space_group": "P2_13", "property": "relaxed structure and ground state", "method": {"name": "r²SCAN", "program": "dft", "in_general": "The crystal is relaxed with density functional theory in a plane-wave PAW code, using r²SCAN, a meta-GGA functional, with spin. DFT starts from a learned potential's guess (PET-MAD or PET-OMat) where that lies near the starting structure, and from the starting structure too where the guess goes far. A few collinear magnetic orders are tried wherever a moment survives, and the relaxation keeps the starting symmetry unless such an order lowers it. All this is at 0 K, for perfectly ordered crystals, without zero-point energy, spin–orbit coupling, a Hubbard U or long-range dispersion forces."}, "values": {"volume_Å3_per_atom": 14.75, "density_g_per_cm3": 9.92, "formation_energy_eV_per_atom": -0.656, "cohesive_energy_eV_per_atom": 4.13, "band_gap_eV": 0.0, "magnetic_order": "none"}, "structure": {"cell": {"a": 4.905}, "sites": [["Pd", "4a", 0.3581, 0.3581, 0.3581], ["Ga", "4a", 0.6571, 0.6571, 0.6571]], "relaxed_in": "r²SCAN", "starting_structure": "a measured one from the Crystallography Open Database", "before_relaxation": {"space_group": "P2_13", "cell": {"a": 4.897}, "sites": [["Pd", "4a", 0.3576, 0.3576, 0.3576], ["Ga", "4a", 0.657, 0.657, 0.657]]}}, "measured": ["Measured at 295 K: a = 4.897 Å (Armbrüster et al., Zeitschrift für Kristallographie - New Crystal Structures 225, 617, 2010; COD 8103055). The relaxed volume is 0.5% larger. In the measured cell, the relaxed fractional coordinates put every atom within 0.01 Å of its measured place."], "notes_on_the_results": {"notes": ["Relaxed PdGa: space group P2_13, 8 atoms in the primitive cell, 14.75 Å³ per atom, 9.92 g/cm³", "Neighbours: Pd has 7 Ga (1 at 2.54, 3 at 2.58 and 3 at 2.71 Å) and 6 Pd at 3.01 Å. Ga has 7 Pd (1 at 2.54, 3 at 2.58 and 3 at 2.71 Å) and 6 Ga at 3.04 Å.", "Formation energy: −0.656 eV per atom, from fcc Pd (space group Fm-3m, ferromagnetic in r²SCAN, unlike the real metal; the moments lower it by about 10 meV per atom) and α-Ga (space group Cmce).", "Magnetism: no moments. No lower state came from starting with parallel spins.", "Band gap (r²SCAN): none, so it is a metal. Its electrons could fill whole bands, but these overlap the next by at least 1.58 eV. The density of states at the Fermi level, averaged over about 0.1 eV, is 0.26 per eV per atom."]}, "run_times": {"this_calculation": ["r²SCAN single point, 5 runs (8 atoms): from 11 s (250 k-points, light settings) to 51 s (250 k-points, spin-polarised, light settings) on 4 vCPUs, summing to 2.3 min.", "r²SCAN relaxation (8 atoms, 432 k-points, 6 steps): 86 s on 4 vCPUs (Intel Xeon).", "r²SCAN single point with band energies (8 atoms, 432 k-points, bands at 121 k-points): 41 s on 4 vCPUs (Intel Xeon).", "Together these used 18 vCPU-minutes."]}}